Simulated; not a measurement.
{"formula": "MnFe2Rh9", "space_group": "P4/mmm", "property": "Bader charges", "method": {"name": "r²SCAN, with Bader's analysis of the density", "program": "our DFT code", "known_error": "In our tests on over 100 crystals, our DFT code's and VASP's mean charges of an element differed by 0.01 e in the median, and by about 0.3 e at most, in perchlorates, where our DFT code's match a calculation with all the electrons."}, "notes": ["Sites are numbered by element in the order of the structure's list, and are given only where an element's atoms differ by 0.05 e or more.", "A Bader charge is not an oxidation state: in a salt it's usually smaller, and in an alloy it also counts how the atoms share the space.", "Our own script averages the atoms' charges, and gives any maximum of the density on a bond between two like atoms of a non-metal or metalloid to those atoms.", "Electrons between the atoms, as in an electride, count as an atom's unless the density has a maximum there.", "The remaining notes are on the crystal's structure and ground state.", "r²SCAN puts the magnetic metals Cr, Fe and Co too low in energy beside many of their compounds, so one that has been made can seem unstable, most of all where that element is among its competing phases.", "r²SCAN can give a metal moments that are too large, or that the real one lacks, and can choose the wrong order."], "values": {"mean_charges_e": {"Mn": 0.92, "Fe": 0.79, "Rh": -0.28}, "charges_of_unlike_sites_e": {"Rh1": -0.32, "Rh2": -0.26, "Rh3": -0.25, "Rh4": -0.28}, "mean_basin_volumes_Å3": {"Mn": 9.8, "Fe": 9.8, "Rh": 14.8}}, "structure": {"cell": {"a": 3.783, "c": 11.368}, "sites": [["Mn", "1a", 0, 0, 0], ["Fe", "2g", 0, 0, 0.3339], ["Rh", "1c", 0.5, 0.5, 0], ["Rh", "2e", 0, 0.5, 0.5], ["Rh", "2h", 0.5, 0.5, 0.3338], ["Rh", "4i", 0, 0.5, 0.1691]], "relaxed_in": "r²SCAN", "starting_structure": "a calculated one from the Alexandria database"}, "ground_state": {"method": "r²SCAN", "program": "our DFT code", "energy_above_hull_meV_per_atom": 18, "magnetic_order": "ferrimagnetic"}, "run_times": {"this_property": ["Our DFT code, r²SCAN single point with Bader charges (12 atoms, 486 k-points, spin-polarised): 31 s on 16 vCPUs (AMD EPYC)."]}}